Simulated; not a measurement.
{"film": "amorphous In–Ga oxide (In:Ga = 1:1)", "defect": "an oxygen vacancy", "series": "Oxygen vacancies in amorphous In–Ga oxide (In:Ga = 1:1), from site to site", "method": "Plane-wave PAW DFT in our DFT code, at the one k-point (¼, ¼, ¼) and at the film's own fixed lattice. r²SCAN found the structures, with the middle of a smooth cutoff at 330 eV in the searches and then at 540 eV. HSE06, DD-PBE0 and HISS are single points at those structures, at 510 eV. DD-PBE0 has 1/ε∞ = 0.275 of exact exchange, by the film's calculated ε∞, and HISS is a double range-separated hybrid. An even number of electrons was relaxed without spin, and then tested for a lower magnetic state in r²SCAN, but in the hybrids only at saddles with a narrow gap. \"HSE06, relaxed\" is no single point, but has each structure converged again in HSE06. At each charge DFT relaxed starting structures about the site, and for a full shell that stayed there a learned potential proposed more. The lowest form at the site was taken, which needn't be the lowest in the cell. Where hops were searched, it then settled, step by step, into any lower minimum that it reaches with its electrons kept, either over less than 0.2 eV or, if that minimum is no hop away, by a way no higher than its lowest hop. Values are for the settled form unless they say otherwise. A vacancy lies at that O site of the perfect film which is left over when all O are matched to those by the least movement, so it can move while trapped electrons stay on some of the same metals. An ionised one often settles at another site, and its main level then includes that move. Annealing, which wasn't done, would let an ionised one find lower sites and the glass close up further about it, and so raise its levels. A formation energy has the Fermi level at the conduction edge, counts O from ½O₂ and H from ½H₂ at rest, and has Kumagai and Oba's correction for a charge's images. A level (q/q′) is the Fermi level at which those charges tie. Levels are counted from the same method's conduction edge in the perfect cell, with its atoms at rest, so a negative one is in the gap and a positive one in the band. That edge is at Γ, from a 2×2×2 mesh. Electrons that spread over more than a quarter of the atoms are the band's, and give no value. Atoms' shares and charges, lengths and harmonic wavenumbers are r²SCAN's. A free energy adds the ideal gas and three modes for each atom that comes or goes, and no other change in the film's vibrations or edges. To see whether the glass itself had relaxed, each full shell's form was undone, with any missing O put back in the best of up to 25 holes. A form one hop away wasn't, and may include such a gain. It's the end of one of the lowest few hops, and others may end lower. In, Ga and Zn count as bonded to O within 2.65, 2.35 and 2.5 Å, and to H within 2.45, 2.2 and 2.25. A bond to O is broken or made if it passes that by 0.15 Å on both sides. Coordinates are in Å from the O, the vacant site, the H or the middle of two H.", "film's_making": "The film is modelled by 8 cubic, periodic and stoichiometric cells of 180 atoms, with no surface and no hydrogen of their own. A learned potential cooled each from a melt, at 10 K/ps from 1,900 to 700 K, at no pressure. r²SCAN relaxed the cells to zero pressure, though a cube keeps a shear stress of about 1 GPa, and aged them: it put a vacancy (neutral, and +2) or a proton at each O, or a hydride beside each metal atom, relaxed, undid that and relaxed again, and kept any form that was over 0.04 eV lower with no O–O or metal–metal bond. A wider search can still find lower ones. A sputtered or ALD film isn't made so, and its structure may differ.", "known_errors": "At 34 sites r²SCAN's search was repeated with twice the effort and another seed. Of their 60 forms, 49 kept their energy within 0.05 eV. Seven came out lower, by up to 0.4 eV (about 30% of r²SCAN's gap), and four higher, by up to 0.75. Forms in five compositions were relaxed again in cells eight times as large, in r²SCAN at the lower cutoff and with no new search. Some bare vacancies then gave their electrons to the band, and fell by 0.4 to 1.5 eV (30% of r²SCAN's gap or more), so the small cell can hold forms that a film wouldn't. They were all three neutral ones whose filled level lay within 0.3 eV of the conduction edge, three of 13 from there to 0.7, and seven of nine at +1 within 0.6, but none of 13 deeper forms. With electrons kept at the defect, 39 levels moved by 0.05 eV (root mean square; 4% of that gap), and 81 formation energies by 0.06, but 20 others, in which more than five atoms move over 0.5 Å, by 0.18 (15%). At the same structures, 16 r²SCAN levels differed in VASP by 0.04 eV, and 40 formation energies by 0.07 (root mean squares; 3 and 5% of the gap). From each method's conduction edge, 29 levels lay on average 0.57 eV higher in r²SCAN than in the RPA with G₀W₀'s edge, and 0.40 higher in HSE06 (19 and 14% of G₀W₀'s gap). DD-PBE0's and HISS's differed from the RPA's by 2 and 5% of it (root mean squares), though their gaps are 17% wider. Where the ionised vacancy barely stays at its site, how far it settles depends on the search. ", "lab_check": "We found no measured thermodynamic level or formation energy of this defect in an amorphous film, so those and their trends with composition are unchecked. In crystalline ZnO, each method makes the vacancy deep, with no stable +1 charge, as is observed. Its filled level's depth there was 32% (1.0 eV) less than its absorption peak's energy in HSE06, which misses our bar of 0.8 eV, and 9 to 11% less in DD-PBE0 and HISS. With no bar set, 53 neutral vacancies' filled levels in amorphous InGaZnO₄ were compared with the mean optical depths of states in two sorts of transistor, which were put down to vacancies only by comparison with DFT. On average HSE06's were 17 and 31% too shallow, DD-PBE0's 36 and 13% too deep, and HISS's within 15%. HSE06's gap of amorphous InGaZnO₄ is 21% under measured ones, and DD-PBE0's and HISS's are 8 to 9% over.", "cell": {"atoms": "In36 Ga36 O108", "side_Å": 13.21, "film's_density_g/cm³": 6.02}, "site": "cell 5, site 135 (In3Ga), an O that was chosen at random, apart from its cell's others", "that_O_in_the_perfect_film": {"its_metals_(and_how_many_O_each_has)": "Ga at 1.87 Å (4 O), In at 2.22 Å (6 O), In at 2.23 Å (5 O), In at 2.45 Å (6 O)", "Bader_charge_e": -1.33, "electron's_potential_energy_over_the_mean_at_O_eV": 0.19, "atoms_within_3.5_Å_xyz": "O 0.00 0.00 0.00; Ga 0.98 -1.23 1.02; In -2.09 -0.37 -0.65; In 1.72 1.18 -0.77; In -0.55 2.04 1.24; O -2.25 0.78 1.13; O 2.56 -0.28 0.67; O -1.39 0.44 -2.46; O 0.28 -1.10 2.70; O 0.58 2.90 -0.43; O 1.57 0.40 -2.64; O 0.69 -2.99 0.40; O -1.41 -2.19 -1.80; In 0.07 -1.05 -2.99; O 1.30 1.90 2.23; In -1.79 -0.68 2.63; O -2.49 -2.15 1.14"}, "cell's_gap_eV": {"r²SCAN": 1.53, "HSE06": 2.55, "DD-PBE0": 3.49, "HISS": 3.51, "HSE06, relaxed": 2.64}, "calculated_static_permittivity_in_the_correction": 12.9, "charges": [{"charge": "+2", "starting_structures": "28, of which 6 went to another place or bonding", "has_settled_at_another_O_site": {"its_metals_(and_how_many_O_each_has)": "In at 2.12 Å (6 O), In at 2.12 Å (6 O), In at 2.15 Å (5 O), In at 2.21 Å (6 O)", "Bader_charge_e": -1.25, "electron's_potential_energy_over_the_mean_at_O_eV": -0.19}, "from_the_chosen_site_Å": 2.64, "film's_change": {"furthest_move": "O by 1.64 Å", "move_over_0.5_Å": "6 O", "bonds_broken": "2 In–O and 2 Ga–O", "bonds_made": "4 In–O and 5 Ga–O"}, "atoms_within_3.5_Å_xyz": "O 1.40 -0.73 -0.44; O -0.23 1.90 -0.38; O -1.97 -0.46 -0.64; In 1.64 1.33 0.21; In 0.55 -1.62 1.41; In -0.22 -1.24 -1.83; In -1.78 1.06 0.85; O -0.67 -0.19 2.17; O -0.35 -2.98 -0.01; O 1.14 1.84 2.29; O -1.65 0.97 -2.75; Ga -1.30 2.59 -1.81", "formation_energy_eV": {"r²SCAN": 2.03, "HSE06": 2.21, "DD-PBE0": 3.06, "HISS": 3.37, "HSE06, relaxed": 2.29}, "of_which_the_images'_correction_in_r²SCAN_eV": 0.37, "formation_energy_at_the_chosen_site,_before_it_settles_eV": {"r²SCAN": 2.26, "HSE06": 2.54, "DD-PBE0": 3.41, "HISS": 3.83, "HSE06, relaxed": 2.59}}, {"charge": "+1", "starting_structures": "3, of which 3 gave electrons to the conduction band", "no_form": "r²SCAN found none here, and the hybrids weren't tried."}, {"charge": "0", "starting_structures": "37, of which 12 gave electrons to the conduction band", "trapped_electrons": {"of_the_highest_filled_level": "Ga with 3 O has 25% (and gains 0.78 e), In with 5 O has 10% (and gains 0.28 e)", "closest_of_those_metals": "Ga–In at 3.06 Å, against 3.60 in the perfect film"}, "film's_change": {"furthest_move": "Ga by 0.37 Å"}, "atoms_within_3.5_Å_xyz": "Ga 0.68 -1.17 0.80; In -1.98 -0.54 -0.58; In 1.81 1.21 -0.84; O 2.37 -0.21 0.64; O -2.14 0.78 1.11; In -0.61 2.17 1.36; O -1.38 0.39 -2.38; O 0.44 2.71 -0.45; O 0.25 -1.10 2.61; O 1.51 0.41 -2.66; O 0.63 -3.07 0.35; In 0.06 -1.09 -3.04; In -1.82 -0.70 2.63; O 1.26 2.00 2.26; O -1.40 -2.31 -1.87", "trapped_electrons'_Kohn–Sham_level_eV": {"r²SCAN": -0.37, "HSE06": -0.83, "DD-PBE0": -1.64, "HISS": -1.26, "HSE06, relaxed": -1.0}, "formation_energy_eV": {"r²SCAN": 4.2, "HSE06": 3.96, "DD-PBE0": 4.04, "HISS": 4.47, "HSE06, relaxed": 3.95}}], "level_(+2/0)_from_the_conduction_edge_eV": {"r²SCAN": 1.09, "HSE06": 0.88, "DD-PBE0": 0.49, "HISS": 0.55, "HSE06, relaxed": 0.83}, "stable_charge_at_the_conduction_edge,_before_any_hop": {"r²SCAN": "+2", "HSE06": "+2", "DD-PBE0": "+2", "HISS": "+2", "HSE06, relaxed": "+2"}, "those_methods_agree_on_it": true, "levels_with_every_charge_at_the_chosen_site_eV": {"(+2/0)": {"r²SCAN": 0.97, "HSE06": 0.71, "DD-PBE0": 0.31, "HISS": 0.32, "HSE06, relaxed": 0.68}}, "notes": ["At charge 0, r²SCAN's search found a way under 0.2 eV high on which it gives electrons to the conduction band."], "note_on_the_runs": "A run of rough relaxations has up to four, with the time of all and the steps of the longest.", "run_times": ["rough r²SCAN relaxations of a search, in our DFT code, 43 runs (179 to 180 atoms): 52 to 718 s each on 8 vCPUs (AMD EPYC, Intel Xeon).", "relaxations with a learned potential, and not DFT, 2 runs (179 atoms): 4 to 8 s each on one shared H100.", "r²SCAN relaxation and single point, in our DFT code, 4 runs (179 to 180 atoms): 291 to 390 s each on 8 vCPUs (AMD EPYC).", "single points in HSE06, DD-PBE0, HISS, with the search for lower states, in our DFT code, 4 runs (179 to 180 atoms): 37 to 41 s each on one H200.", "HSE06 relaxation and single point, in our DFT code, 4 runs (179 to 180 atoms): 21 to 33 s each on one H200.", "the molecule O₂ in each method, in our DFT code (2 atoms): 256 s on 8 vCPUs (AMD EPYC).", "r²SCAN force constants by finite differences, in our DFT code (180 atoms): 280 s on 8 vCPUs (AMD EPYC).", "single points in r²SCAN, HSE06, DD-PBE0, HISS, with the search for lower states, in our DFT code (180 atoms): 144 s on one H200.", "single points in HSE06, with the search for lower states, in our DFT code (180 atoms): 40 s on one H200."]}